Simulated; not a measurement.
{"formula": "ZrTaFeRu", "space_group": "P4mm", "property": "relaxed structure and formation energy", "method": {"name": "r²SCAN", "program": "dft", "known_error": "On magnetic metals in our tests, it missed measured formation enthalpies by 0.08 eV per atom and volumes by 2% on average. Its competing phases and elements may have used any of our builds. Put on one zero, their energies agreed within 0.13 meV per atom in nine of ten, but about one magnetic run in fifty ended in another state."}, "notes": ["A learned potential took the relaxation's first steps, and DFT finished it. No distortion of lower symmetry was looked for, except any that an order of spins or orbitals brings, so the crystal may be unstable against one.", "The values with spin–orbit coupling rest on a further run, with no atom moved and the spins started along c. All the others leave it out.", "The hull is built from a list of measured and predicted phases of these elements, in the same method. Most of those were relaxed by a learned potential and then loosely by DFT, which in a few left the potential's cell as it was.", "In our tests the cohesive energies of 22 transition metals missed by 0.4 eV per atom on average, and a compound carries its elements' errors in proportion.", "The states at the Fermi level are averaged over about 0.1 eV.", "Our list of phases has no other structure of this formula, so none was compared.", "r²SCAN puts the magnetic metals Cr, Fe and Co too low in energy beside many of their compounds, so one that has been made can seem unstable, most of all where that element is among its competing phases. In our tests, the formation energies of CoSb, Co₂P, Zr₂Co, HfCo₂, FeGe, FeSi and Cr₃Si lay about 0.1 to 0.2 eV per atom above measured ones, but those of Pt's alloys with Cr or Fe (CrPt₃, FePt, FePt₃ and Fe₃Pt) lay about as far below.", "r²SCAN can give a metal moments that are too large, or that the real one lacks, and can choose the wrong order."], "values": {"formation_energy_eV_per_atom": -0.319, "energy_above_hull_meV_per_atom": 87, "cohesive_energy_eV_per_atom": 6.47, "band_gap_eV": 0.0, "states_at_fermi_level_per_eV_per_atom": 0.47, "unenhanced_sommerfeld_coefficient_mJ_per_K2_per_mol_of_atoms": 1.11, "density_g_per_cm3": 11.18, "volume_Å3_per_atom": 15.94, "magnetic_order": "ferromagnetic", "kind_of_order_is_decided_in_this_method": true, "net_moment_μB_per_formula_unit": 1.04, "formation_energy_with_spin_orbit_eV_per_atom": -0.324, "band_gap_with_spin_orbit_eV": 0.0, "states_at_fermi_level_with_spin_orbit_per_eV_per_atom": 0.5, "dimensions_of_bonding": 3, "is_polar": true, "nearest_neighbours_Å": {"Ta–Fe": 2.65, "Ta–Ru": 2.72, "Zr–Fe": 2.79}, "neighbours": {"Zr": "4 Fe at 2.79 Å, 4 Ru at 2.83 Å, 2 Ta at 3.12 and 3.31 Å and 4 Zr at 3.15 Å", "Ta": "4 Fe at 2.65 Å, 4 Ru at 2.72 Å, 2 Zr at 3.12 and 3.31 Å and 4 Ta at 3.15 Å", "Fe": "4 Ta at 2.65 Å, 4 Zr at 2.79 Å, 1 Ru at 3.01 Å and 4 Fe at 3.15 Å", "Ru": "4 Ta at 2.72 Å, 4 Zr at 2.83 Å, 1 Fe at 3.01 Å and 4 Ru at 3.15 Å"}, "lowest_mixture_of_other_formulas": [{"formula": "ZrRu", "space_group": "Pm-3m", "share_of_atoms": 0.5, "formation_energy_eV_per_atom": -0.72, "structure_is_from": "the Materials Project"}, {"formula": "Ta7Fe6", "space_group": "R-3m", "share_of_atoms": 0.25, "formation_energy_eV_per_atom": -0.089, "structure_is_from": "the Materials Project"}, {"formula": "Ta6Fe7", "space_group": "R-3m", "share_of_atoms": 0.25, "formation_energy_eV_per_atom": -0.094, "structure_is_from": "the Materials Project"}], "energy_above_that_mixture_meV_per_atom": 87}, "structure": {"cell": {"a": 3.149, "c": 6.43}, "sites": [["Zr", "1a", 0, 0, 0], ["Ta", "1a", 0, 0, 0.4854], ["Fe", "1b", 0.5, 0.5, 0.2618], ["Ru", "1b", 0.5, 0.5, 0.7294]], "relaxed_in": "r²SCAN", "before_relaxation": {"source": "a calculated one from the Alexandria database", "space_group": "P4mm", "cell": {"a": 3.158, "c": 6.447}, "sites": [["Zr", "1a", 0, 0, 0], ["Ta", "1a", 0, 0, 0.4829], ["Fe", "1b", 0.5, 0.5, 0.2599], ["Ru", "1b", 0.5, 0.5, 0.7275]]}}, "notes_on_the_results": {"notes": ["The formation energy is relative to ω-Zr (lower in r²SCAN than its usual form), bcc Ta, ferromagnetic bcc Fe and hcp Ru."]}, "run_times": {"relaxation_and_ground_state": ["The learned potential PET-OMat, first guess at the structure, which DFT may not use (4 atoms): 7 s on 4 vCPUs (AMD EPYC).", "r²SCAN single point, 14 runs: from 9 s (4 atoms, 150 k-points, spin-polarised) to 56 s (8 atoms, 676 k-points, spin-polarised) on 4 vCPUs, summing to 6.1 min.", "r²SCAN single point, 3 runs (spin-polarised): from 15 s (16 atoms, 128 k-points, light settings) to 54 s (8 atoms, 640 k-points) on 16 vCPUs, summing to 2.0 min.", "r²SCAN relaxation (4 atoms, 576 k-points, spin-polarised, 5 steps): 29 s on 4 vCPUs (Intel Xeon).", "r²SCAN relaxation, 6 runs (spin-polarised): from 10 s (8 atoms, 288 k-points, 5 steps) to 43 s (8 atoms, 300 k-points, 5 steps) on 16 vCPUs, summing to 2.3 min.", "r²SCAN single point, 3 runs (4 atoms, spin-polarised, light settings): from 34 s (432 k-points) to 42 s (512 k-points) on 4 vCPUs (Intel Xeon), summing to 1.9 min.", "r²SCAN single point with band energies (4 atoms, 3,600 k-points, bands at 306 k-points, spin-polarised): 11 s on 16 vCPUs (AMD EPYC).", "r²SCAN single point with density of states (4 atoms, 2,250 k-points, spin-polarised): 59 s on 4 vCPUs (Intel Xeon).", "r²SCAN+SOC single point with density of states (4 atoms, 2,250 k-points): 25 s on 16 vCPUs (AMD EPYC).", "Together these used 1.9 vCPU-hours."]}}